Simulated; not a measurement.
{"material": "amorphous La₂Sr₂O₅ on GaN", "family": "amorphous insulators on GaN and silicon carbide", "design": {"channel": "GaN", "host": "Sr", "guest": "La", "share": 0.5, "nitrogen": 0}, "what": "one periodic stack of amorphous La₂Sr₂O₅ and GaN(0001), with two interfaces", "formula": "Ga120La22Sr22H18N120O64", "method": "Quenched from the melt with the learned potential PET-MAD, and partly relaxed in r²SCAN with the channel's inner planes held. The barriers use this stack's line-up, HSE06 edges for the channel, and dielectric-dependent PBE0 edges for the vibrating glass. The channel is two mirrored halves, whose backs are capped with hydrogen and face each other across a gap.", "check_against_measurements": {"summary": "Barriers for holes were compared with 18 photoemission values from three groups, mostly of simple oxides on GaN. A change of insulator within one group's values was 0.63 eV off, against 1.03 eV for predicting no change, but among the metal oxides alone it was hardly better than predicting no change. Barriers for electrons failed the same check (1.6 eV off, no better than no change), and oxynitrides, the interface's own dipole and the other properties are unchecked.", "properties": {"barrier for holes": {"bar": "missed, with an error in a change of 0.63 eV, where 0.5 was allowed and predicting no change gives 1.03", "least_change_taken_as_resolved": "0.65 eV"}}, "failed": {"barrier for electrons": "an error in a change of 1.63 eV, against a bar of 0.50 and 1.60 for predicting no change"}}, "known_limit": "Against 12 measured cases on GaN and SiC, ten of this method's conduction edges were within about 0.8 eV, as often high as low. MgO's was about 3 eV too low, and that of an oxide of Al and Ti 1.5 eV too high. So a change in the barrier for electrons between insulators was no better than predicting none.", "caveats": ["By our own rule, a cell is partly crystallised if its cations' strongest Bragg peak is over half a perfect crystal's. Glassy ones have 0.15 to 0.4 of it, and some lie between.", "The hybrid's gaps of these glasses can miss those of real films by about 2 eV either way. Silica's is 9.9 eV against a measured 8.9 (Afanas'ev and Stesmans, 2000), and MgO's barriers on GaN are 2.3 eV for holes and 0.1 for electrons, against a measured 1.2 and 2.8 (Supardan and colleagues, 2019)."], "against_photoemission": "This very pair wasn't compared. In the check's La₂O₃ on GaN, the barrier for holes is 0.97 eV below one group's measured value. This design may miss by another amount.", "quench_ps": 13.8, "partly_crystallised": false, "strongest_bragg_peak_of_the_cations": 0.298, "barriers_ev": {"electrons": 1.463, "holes": -0.075}, "r2scan_gap_at_one_k_point_ev": 1.573, "largest_force_left_ev_angstrom": 0.115, "structure_from_learned_potential": {"lattice_angstrom": [[9.567, 5.524, 0.0], [-9.567, 5.524, 0.0], [0.0, 0.0, 49.997]], "sites_fractional": [["Ga", 0.003, 0.5048, 0.5533], ["Ga", 0.1732, 0.836, 0.5627], ["Ga", 0.9951, 0.9988, 0.5635], ["Ga", 0.1679, 0.3322, 0.5519], ["Ga", 0.3347, 0.6602, 0.5628], ["Ga", 0.3287, 0.176, 0.5619], ["Ga", 0.4992, 0.4956, 0.5519], ["Ga", 0.661, 0.834, 0.5633], ["Ga", 0.5012, 0.0087, 0.563], ["Ga", 0.6634, 0.3368, 0.5634], ["Ga", 0.8389, 0.6708, 0.5631], ["Ga", 0.8352, 0.1736, 0.564], ["N", 0.1729, 0.6688, 0.548], ["N", 0.3328, 0.0081, 0.5495], ["N", 0.1578, 0.1611, 0.5469], ["N", 0.3339, 0.4989, 0.5457], ["N", 0.4958, 0.8344, 0.5496], ["N", 0.4999, 0.3303, 0.5463], ["N", 0.6675, 0.6672, 0.5493], ["N", 0.8291, 0.0013, 0.5502], ["N", 0.6706, 0.1742, 0.5495], ["N", 0.834, 0.5026, 0.5489], ["N", 0.0031, 0.8355, 0.5496], ["N", 0.0018, 0.3364, 0.5473], ["Ga", 0.1699, 0.6698, 0.5085], ["Ga", 0.3339, 0.0009, 0.5101], ["Ga", 0.1656, 0.1625, 0.508], ["Ga", 0.3336, 0.5022, 0.5065], ["Ga", 0.5003, 0.8347, 0.5103], ["Ga", 0.5, 0.3298, 0.5078], ["Ga", 0.67, 0.6703, 0.5088], ["Ga", 0.8331, 0.0004, 0.5105], ["Ga", 0.6668, 0.1671, 0.5103], ["Ga", 0.8305, 0.5, 0.5088], ["Ga", 0.0012, 0.8342, 0.5102], ["Ga", 0.9973, 0.3314, 0.5073], ["N", 0.0, 0.5, 0.4964], ["N", 0.1667, 0.8333, 0.4964], ["N", 0.0, 0.0, 0.4964], ["N", 0.1667, 0.3333, 0.4964], ["N", 0.3333, 0.6667, 0.4964], ["N", 0.3333, 0.1667, 0.4964], ["N", 0.5, 0.5, 0.4964], ["N", 0.6667, 0.8333, 0.4964], ["N", 0.5, 0.0, 0.4964], ["N", 0.6667, 0.3333, 0.4964], ["N", 0.8333, 0.6667, 0.4964], ["N", 0.8333, 0.1667, 0.4964], ["Ga", 0.0, 0.5, 0.4573], ["Ga", 0.1667, 0.8333, 0.4573], ["Ga", 0.0, 0.0, 0.4573], ["Ga", 0.1667, 0.3333, 0.4573], ["Ga", 0.3333, 0.6667, 0.4573], ["Ga", 0.3333, 0.1667, 0.4573], ["Ga", 0.5, 0.5, 0.4573], ["Ga", 0.6667, 0.8333, 0.4573], ["Ga", 0.5, 0.0, 0.4573], ["Ga", 0.6667, 0.3333, 0.4573], ["Ga", 0.8333, 0.6667, 0.4573], ["Ga", 0.8333, 0.1667, 0.4573], ["N", 0.1667, 0.6667, 0.4445], ["N", 0.3333, 1.0, 0.4445], ["N", 0.1667, 0.1667, 0.4445], ["N", 0.3333, 0.5, 0.4445], ["N", 0.5, 0.8333, 0.4445], ["N", 0.5, 0.3333, 0.4445], ["N", 0.6667, 0.6667, 0.4445], ["N", 0.8333, 1.0, 0.4445], ["N", 0.6667, 0.1667, 0.4445], ["N", 0.8333, 0.5, 0.4445], ["N", 0.0, 0.8333, 0.4445], ["N", 1.0, 0.3333, 0.4445], ["Ga", 0.1667, 0.6667, 0.4053], ["Ga", 0.3333, 1.0, 0.4053], ["Ga", 0.1667, 0.1667, 0.4053], ["Ga", 0.3333, 0.5, 0.4053], ["Ga", 0.5, 0.8333, 0.4053], ["Ga", 0.5, 0.3333, 0.4053], ["Ga", 0.6667, 0.6667, 0.4053], ["Ga", 0.8333, 1.0, 0.4053], ["Ga", 0.6667, 0.1667, 0.4053], ["Ga", 0.8333, 0.5, 0.4053], ["Ga", 0.0, 0.8333, 0.4053], ["Ga", 1.0, 0.3333, 0.4053], ["N", 0.0, 0.5, 0.3925], ["N", 0.1667, 0.8333, 0.3925], ["N", 0.0, 0.0, 0.3925], ["N", 0.1667, 0.3333, 0.3925], ["N", 0.3333, 0.6667, 0.3925], ["N", 0.3333, 0.1667, 0.3925], ["N", 0.5, 0.5, 0.3925], ["N", 0.6667, 0.8333, 0.3925], ["N", 0.5, 0.0, 0.3925], ["N", 0.6667, 0.3333, 0.3925], ["N", 0.8333, 0.6667, 0.3925], ["N", 0.8333, 0.1667, 0.3925], ["Ga", 0.0, 0.5, 0.3534], ["Ga", 0.1667, 0.8333, 0.3534], ["Ga", 0.0, 0.0, 0.3534], ["Ga", 0.1667, 0.3333, 0.3534], ["Ga", 0.3333, 0.6667, 0.3534], ["Ga", 0.3333, 0.1667, 0.3534], ["Ga", 0.5, 0.5, 0.3534], ["Ga", 0.6667, 0.8333, 0.3534], ["Ga", 0.5, 0.0, 0.3534], ["Ga", 0.6667, 0.3333, 0.3534], ["Ga", 0.8333, 0.6667, 0.3534], ["Ga", 0.8333, 0.1667, 0.3534], ["N", 0.1667, 0.6667, 0.3406], ["N", 0.3333, 1.0, 0.3406], ["N", 0.1667, 0.1667, 0.3406], ["N", 0.3333, 0.5, 0.3406], ["N", 0.5, 0.8333, 0.3406], ["N", 0.5, 0.3333, 0.3406], ["N", 0.6667, 0.6667, 0.3406], ["N", 0.8333, 1.0, 0.3406], ["N", 0.6667, 0.1667, 0.3406], ["N", 0.8333, 0.5, 0.3406], ["N", 0.0, 0.8333, 0.3406], ["N", 1.0, 0.3333, 0.3406], ["H", 0.3333, 1.0, 0.3202], ["H", 0.1667, 0.1667, 0.3202], ["H", 0.3333, 0.5, 0.3202], ["H", 0.5, 0.8333, 0.3202], ["H", 0.6667, 0.6667, 0.3202], ["H", 0.6667, 0.1667, 0.3202], ["H", 0.8333, 0.5, 0.3202], ["H", 0.0, 0.8333, 0.3202], ["H", 1.0, 0.3333, 0.3202], ["Ga", 0.99, 0.4843, 0.9974], ["Ga", 0.1762, 0.8354, 0.0005], ["Ga", 0.9974, 0.9915, 1.0], ["Ga", 0.1764, 0.3276, 0.9987], ["Ga", 0.3311, 0.6634, 0.9962], ["Ga", 0.3342, 0.1658, 0.0098], ["Ga", 0.5126, 0.4977, 0.9976], ["Ga", 0.6651, 0.8332, 0.9968], ["Ga", 0.5077, 0.0184, 0.0013], ["Ga", 0.6522, 0.3069, 0.001], ["Ga", 0.8393, 0.6595, 0.9966], ["Ga", 0.8397, 0.1621, 0.0097], ["N", 0.1609, 0.6572, 0.0106], ["N", 0.3371, 0.0004, 0.0154], ["N", 0.1637, 0.1594, 0.0141], ["N", 0.3414, 0.5006, 0.0105], ["N", 0.4965, 0.8376, 0.01], ["N", 0.502, 0.3312, 0.0145], ["N", 0.6739, 0.6692, 0.0106], ["N", 0.8326, 0.9917, 0.0136], ["N", 0.6764, 0.1633, 0.0172], ["N", 0.8227, 0.4839, 0.0111], ["N", 0.0038, 0.8279, 0.0122], ["N", 0.0092, 0.3301, 0.0125], ["Ga", 0.1664, 0.665, 0.0508], ["Ga", 0.3332, 0.9975, 0.0541], ["Ga", 0.1638, 0.1659, 0.0533], ["Ga", 0.3355, 0.5012, 0.0506], ["Ga", 0.4995, 0.8331, 0.0506], ["Ga", 0.5028, 0.3365, 0.0535], ["Ga", 0.6685, 0.6674, 0.0504], ["Ga", 0.8325, 0.9955, 0.0531], ["Ga", 0.6662, 0.1666, 0.055], ["Ga", 0.8324, 0.4989, 0.0509], ["Ga", 1.0, 0.8316, 0.0514], ["Ga", 0.0039, 0.3365, 0.0526], ["N", 0.0, 0.5, 0.0647], ["N", 0.1667, 0.8333, 0.0647], ["N", 0.0, 0.0, 0.0647], ["N", 0.1667, 0.3333, 0.0647], ["N", 0.3333, 0.6667, 0.0647], ["N", 0.3333, 0.1667, 0.0647], ["N", 0.5, 0.5, 0.0647], ["N", 0.6667, 0.8333, 0.0647], ["N", 0.5, 0.0, 0.0647], ["N", 0.6667, 0.3333, 0.0647], ["N", 0.8333, 0.6667, 0.0647], ["N", 0.8333, 0.1667, 0.0647], ["Ga", 0.0, 0.5, 0.1039], ["Ga", 0.1667, 0.8333, 0.1039], ["Ga", 0.0, 0.0, 0.1039], ["Ga", 0.1667, 0.3333, 0.1039], ["Ga", 0.3333, 0.6667, 0.1039], ["Ga", 0.3333, 0.1667, 0.1039], ["Ga", 0.5, 0.5, 0.1039], ["Ga", 0.6667, 0.8333, 0.1039], ["Ga", 0.5, 0.0, 0.1039], ["Ga", 0.6667, 0.3333, 0.1039], ["Ga", 0.8333, 0.6667, 0.1039], ["Ga", 0.8333, 0.1667, 0.1039], ["N", 0.1667, 0.6667, 0.1167], ["N", 0.3333, 1.0, 0.1167], ["N", 0.1667, 0.1667, 0.1167], ["N", 0.3333, 0.5, 0.1167], ["N", 0.5, 0.8333, 0.1167], ["N", 0.5, 0.3333, 0.1167], ["N", 0.6667, 0.6667, 0.1167], ["N", 0.8333, 1.0, 0.1167], ["N", 0.6667, 0.1667, 0.1167], ["N", 0.8333, 0.5, 0.1167], ["N", 0.0, 0.8333, 0.1167], ["N", 1.0, 0.3333, 0.1167], ["Ga", 0.1667, 0.6667, 0.1558], ["Ga", 0.3333, 1.0, 0.1558], ["Ga", 0.1667, 0.1667, 0.1558], ["Ga", 0.3333, 0.5, 0.1558], ["Ga", 0.5, 0.8333, 0.1558], ["Ga", 0.5, 0.3333, 0.1558], ["Ga", 0.6667, 0.6667, 0.1558], ["Ga", 0.8333, 1.0, 0.1558], ["Ga", 0.6667, 0.1667, 0.1558], ["Ga", 0.8333, 0.5, 0.1558], ["Ga", 0.0, 0.8333, 0.1558], ["Ga", 1.0, 0.3333, 0.1558], ["N", 0.0, 0.5, 0.1686], ["N", 0.1667, 0.8333, 0.1686], ["N", 0.0, 0.0, 0.1686], ["N", 0.1667, 0.3333, 0.1686], ["N", 0.3333, 0.6667, 0.1686], ["N", 0.3333, 0.1667, 0.1686], ["N", 0.5, 0.5, 0.1686], ["N", 0.6667, 0.8333, 0.1686], ["N", 0.5, 0.0, 0.1686], ["N", 0.6667, 0.3333, 0.1686], ["N", 0.8333, 0.6667, 0.1686], ["N", 0.8333, 0.1667, 0.1686], ["Ga", 0.0, 0.5, 0.2078], ["Ga", 0.1667, 0.8333, 0.2078], ["Ga", 0.0, 0.0, 0.2078], ["Ga", 0.1667, 0.3333, 0.2078], ["Ga", 0.3333, 0.6667, 0.2078], ["Ga", 0.3333, 0.1667, 0.2078], ["Ga", 0.5, 0.5, 0.2078], ["Ga", 0.6667, 0.8333, 0.2078], ["Ga", 0.5, 0.0, 0.2078], ["Ga", 0.6667, 0.3333, 0.2078], ["Ga", 0.8333, 0.6667, 0.2078], ["Ga", 0.8333, 0.1667, 0.2078], ["N", 0.1667, 0.6667, 0.2206], ["N", 0.3333, 1.0, 0.2206], ["N", 0.1667, 0.1667, 0.2206], ["N", 0.3333, 0.5, 0.2206], ["N", 0.5, 0.8333, 0.2206], ["N", 0.5, 0.3333, 0.2206], ["N", 0.6667, 0.6667, 0.2206], ["N", 0.8333, 1.0, 0.2206], ["N", 0.6667, 0.1667, 0.2206], ["N", 0.8333, 0.5, 0.2206], ["N", 0.0, 0.8333, 0.2206], ["N", 1.0, 0.3333, 0.2206], ["H", 0.3333, 1.0, 0.241], ["H", 0.1667, 0.1667, 0.241], ["H", 0.3333, 0.5, 0.241], ["H", 0.5, 0.8333, 0.241], ["H", 0.6667, 0.6667, 0.241], ["H", 0.6667, 0.1667, 0.241], ["H", 0.8333, 0.5, 0.241], ["H", 0.0, 0.8333, 0.241], ["H", 1.0, 0.3333, 0.241], ["La", 0.2441, 0.4991, 0.7459], ["Sr", 0.8514, 0.4443, 0.6933], ["O", 0.0674, 0.8968, 0.7156], ["O", 0.7359, 0.2181, 0.7124], ["O", 0.3848, 0.6287, 0.8331], ["La", 0.0411, 0.8455, 0.6264], ["O", 0.1555, 0.3891, 0.9062], ["O", 0.2445, 0.8809, 0.9654], ["O", 0.9696, 0.2332, 0.8578], ["La", 0.8389, 0.7717, 0.689], ["O", 0.7357, 0.888, 0.7123], ["O", 0.3686, 0.7183, 0.7666], ["O", 0.9659, 0.3125, 0.6581], ["Sr", 0.4937, 0.9008, 0.9431], ["Sr", 0.772, 0.2685, 0.7592], ["O", 0.6321, 0.3231, 0.6596], ["O", 0.3363, 0.6088, 0.5971], ["O", 0.4834, 0.8774, 0.895], ["O", 0.8073, 0.2547, 0.9117], ["Sr", 0.3538, 0.0018, 0.8778], ["O", 0.996, 0.0017, 0.9639], ["O", 0.1393, 0.4303, 0.7929], ["O", 0.8366, 0.6767, 0.5999], ["La", 0.3269, 0.3859, 0.8125], ["O", 0.3354, 0.3617, 0.7627], ["O", 0.9633, 0.4418, 0.9615], ["O", 0.8776, 0.7309, 0.8334], ["O", 0.8806, 0.2222, 0.5989], ["Sr", 0.5229, 0.442, 0.6849], ["La", 0.3607, 0.4771, 0.9377], ["Sr", 0.8338, 0.3844, 0.6274], ["La", 0.1048, 0.9223, 0.8184], ["O", 0.5354, 0.4667, 0.9624], ["La", 0.9704, 0.4123, 0.8833], ["Sr", 0.1102, 0.1386, 0.7545], ["Sr", 0.7387, 0.0521, 0.8813], ["O", 0.2951, 0.3026, 0.6577], ["O", 0.1278, 0.9716, 0.8625], ["La", 0.2104, 0.6557, 0.8114], ["O", 0.8164, 0.532, 0.8967], ["La", 0.1277, 0.1753, 0.8808], ["O", 0.7401, 0.5693, 0.7149], ["La", 0.6822, 0.9113, 0.7557], ["O", 0.9717, 0.9892, 0.66], ["O", 0.9525, 0.6762, 0.6614], ["La", 0.3576, 0.6449, 0.8793], ["O", 0.391, 0.5382, 0.7089], ["La", 0.0988, 0.674, 0.941], ["O", 0.7351, 0.7578, 0.7729], ["La", 0.207, 0.057, 0.9442], ["Sr", 0.5236, 0.3774, 0.8784], ["O", 0.0047, 0.0127, 0.6], ["O", 0.6496, 0.3767, 0.598], ["O", 0.3226, 0.2493, 0.5943], ["O", 0.4918, 0.5728, 0.8991], ["La", 0.9886, 0.7295, 0.876], ["La", 0.6135, 0.5925, 0.6157], ["Sr", 0.7358, 0.4033, 0.9393], ["La", 0.3942, 0.8117, 0.623], ["O", 0.5578, 0.159, 0.9727], ["O", 0.8821, 0.115, 0.7636], ["La", 0.9383, 0.1947, 0.8128], ["Sr", 0.177, 0.7628, 0.6874], ["O", 0.7744, 0.267, 0.8086], ["O", 0.5906, 0.9511, 0.6536], ["Sr", 0.7905, 0.0086, 0.6266], ["O", 0.0811, 0.8582, 0.9194], ["O", 0.1168, 0.2325, 0.7097], ["O", 0.1483, 0.6554, 0.8955], ["Sr", 0.876, 0.1302, 0.6953], ["O", 0.5565, 0.0431, 0.7714], ["O", 0.2933, 0.6681, 0.6599], ["O", 0.1348, 0.8039, 0.78], ["O", 0.3112, 0.8977, 0.8293], ["O", 0.1907, 0.2934, 0.9634], ["Sr", 0.6655, 0.7381, 0.8213], ["O", 0.1196, 0.1263, 0.8035], ["Sr", 0.8295, 0.8195, 0.9345], ["O", 0.265, 0.9803, 0.6546], ["Sr", 0.1348, 0.2494, 0.6187], ["O", 0.3325, 0.1911, 0.9087], ["La", 0.1777, 0.0941, 0.6835], ["O", 0.323, 0.6593, 0.9588], ["O", 0.6679, 0.8623, 0.961], ["Sr", 0.5921, 0.5069, 0.76], ["Sr", 0.9259, 0.7173, 0.7537], ["O", 0.5054, 0.0255, 0.599], ["O", 0.7991, 0.4924, 0.7737], ["O", 0.6441, 0.8047, 0.5997], ["La", 0.788, 0.4813, 0.8184], ["La", 0.5611, 0.0627, 0.8207], ["O", 0.3156, 0.3233, 0.8547], ["Sr", 0.4507, 0.1853, 0.6245], ["O", 0.8785, 0.6547, 0.9611], ["La", 0.1889, 0.4428, 0.6781], ["O", 0.0958, 0.5319, 0.7122], ["O", 0.9181, 0.0342, 0.9066], ["O", 0.3986, 0.8962, 0.7111], ["O", 0.5729, 0.4826, 0.8111], ["O", 0.1846, 0.8088, 0.5984], ["O", 0.7178, 0.9838, 0.8284], ["La", 0.3426, 0.9011, 0.7537], ["O", 0.6354, 0.6543, 0.6579], ["Sr", 0.9612, 0.2138, 0.9412], ["Sr", 0.5468, 0.0954, 0.6825], ["Sr", 0.5092, 0.7688, 0.6881], ["O", 0.0164, 0.5665, 0.8415], ["O", 0.5604, 0.1889, 0.8569]]}, "structure_after_r2scan": {"lattice_angstrom": [[9.567, 5.524, 0.0], [-9.567, 5.524, 0.0], [0.0, 0.0, 49.997]], "sites_fractional": [["Ga", 0.0047, 0.5024, 0.5548], ["Ga", 0.1675, 0.8366, 0.563], ["Ga", 0.9955, 0.0022, 0.5626], ["Ga", 0.1858, 0.3324, 0.5585], ["Ga", 0.339, 0.6663, 0.563], ["Ga", 0.3245, 0.1796, 0.5591], ["Ga", 0.494, 0.4917, 0.5552], ["Ga", 0.6628, 0.8413, 0.5629], ["Ga", 0.4991, 0.0146, 0.5636], ["Ga", 0.6595, 0.3368, 0.5629], ["Ga", 0.8332, 0.6693, 0.5643], ["Ga", 0.8365, 0.1775, 0.5637], ["N", 0.1725, 0.6707, 0.5489], ["N", 0.3288, 0.0087, 0.5494], ["N", 0.1546, 0.1587, 0.5451], ["N", 0.3357, 0.505, 0.546], ["N", 0.497, 0.8419, 0.5495], ["N", 0.498, 0.3306, 0.5454], ["N", 0.6631, 0.6671, 0.5501], ["N", 0.8299, 0.0054, 0.5495], ["N", 0.67, 0.176, 0.5493], ["N", 0.8351, 0.5027, 0.5495], ["N", 0.9975, 0.8337, 0.5497], ["N", 0.0125, 0.3374, 0.5491], ["Ga", 0.1698, 0.6696, 0.5093], ["Ga", 0.3331, 0.0012, 0.5102], ["Ga", 0.1647, 0.1644, 0.5076], ["Ga", 0.3327, 0.5012, 0.5077], ["Ga", 0.5, 0.8354, 0.5105], ["Ga", 0.5, 0.3316, 0.5075], ["Ga", 0.6679, 0.6688, 0.5098], ["Ga", 0.8333, 0.001, 0.5104], ["Ga", 0.6668, 0.1673, 0.5104], ["Ga", 0.8314, 0.5005, 0.5095], ["Ga", 0.0002, 0.8341, 0.5105], ["Ga", 0.0009, 0.3314, 0.5091], ["N", 0.0, 0.5, 0.4964], ["N", 0.1667, 0.8333, 0.4964], ["N", 0.0, 0.0, 0.4964], ["N", 0.1667, 0.3333, 0.4964], ["N", 0.3333, 0.6667, 0.4964], ["N", 0.3333, 0.1667, 0.4964], ["N", 0.5, 0.5, 0.4964], ["N", 0.6667, 0.8333, 0.4964], ["N", 0.5, 0.0, 0.4964], ["N", 0.6667, 0.3333, 0.4964], ["N", 0.8333, 0.6667, 0.4964], ["N", 0.8333, 0.1667, 0.4964], ["Ga", 0.0, 0.5, 0.4573], ["Ga", 0.1667, 0.8333, 0.4573], ["Ga", 0.0, 0.0, 0.4573], ["Ga", 0.1667, 0.3333, 0.4573], ["Ga", 0.3333, 0.6667, 0.4573], ["Ga", 0.3333, 0.1667, 0.4573], ["Ga", 0.5, 0.5, 0.4573], ["Ga", 0.6667, 0.8333, 0.4573], ["Ga", 0.5, 0.0, 0.4573], ["Ga", 0.6667, 0.3333, 0.4573], ["Ga", 0.8333, 0.6667, 0.4573], ["Ga", 0.8333, 0.1667, 0.4573], ["N", 0.1667, 0.6667, 0.4445], ["N", 0.3333, 1.0, 0.4445], ["N", 0.1667, 0.1667, 0.4445], ["N", 0.3333, 0.5, 0.4445], ["N", 0.5, 0.8333, 0.4445], ["N", 0.5, 0.3333, 0.4445], ["N", 0.6667, 0.6667, 0.4445], ["N", 0.8333, 1.0, 0.4445], ["N", 0.6667, 0.1667, 0.4445], ["N", 0.8333, 0.5, 0.4445], ["N", 0.0, 0.8333, 0.4445], ["N", 1.0, 0.3333, 0.4445], ["Ga", 0.1667, 0.6667, 0.4053], ["Ga", 0.3333, 1.0, 0.4053], ["Ga", 0.1667, 0.1667, 0.4053], ["Ga", 0.3333, 0.5, 0.4053], ["Ga", 0.5, 0.8333, 0.4053], ["Ga", 0.5, 0.3333, 0.4053], ["Ga", 0.6667, 0.6667, 0.4053], ["Ga", 0.8333, 1.0, 0.4053], ["Ga", 0.6667, 0.1667, 0.4053], ["Ga", 0.8333, 0.5, 0.4053], ["Ga", 0.0, 0.8333, 0.4053], ["Ga", 1.0, 0.3333, 0.4053], ["N", 0.0, 0.5, 0.3925], ["N", 0.1667, 0.8333, 0.3925], ["N", 0.0, 0.0, 0.3925], ["N", 0.1667, 0.3333, 0.3925], ["N", 0.3333, 0.6667, 0.3925], ["N", 0.3333, 0.1667, 0.3925], ["N", 0.5, 0.5, 0.3925], ["N", 0.6667, 0.8333, 0.3925], ["N", 0.5, 0.0, 0.3925], ["N", 0.6667, 0.3333, 0.3925], ["N", 0.8333, 0.6667, 0.3925], ["N", 0.8333, 0.1667, 0.3925], ["Ga", 0.0, 0.5, 0.3534], ["Ga", 0.1667, 0.8333, 0.3534], ["Ga", 0.0, 0.0, 0.3534], ["Ga", 0.1667, 0.3333, 0.3534], ["Ga", 0.3333, 0.6667, 0.3534], ["Ga", 0.3333, 0.1667, 0.3534], ["Ga", 0.5, 0.5, 0.3534], ["Ga", 0.6667, 0.8333, 0.3534], ["Ga", 0.5, 0.0, 0.3534], ["Ga", 0.6667, 0.3333, 0.3534], ["Ga", 0.8333, 0.6667, 0.3534], ["Ga", 0.8333, 0.1667, 0.3534], ["N", 0.1667, 0.6667, 0.3406], ["N", 0.3333, 1.0, 0.3406], ["N", 0.1667, 0.1667, 0.3406], ["N", 0.3333, 0.5, 0.3406], ["N", 0.5, 0.8333, 0.3406], ["N", 0.5, 0.3333, 0.3406], ["N", 0.6667, 0.6667, 0.3406], ["N", 0.8333, 1.0, 0.3406], ["N", 0.6667, 0.1667, 0.3406], ["N", 0.8333, 0.5, 0.3406], ["N", 0.0, 0.8333, 0.3406], ["N", 1.0, 0.3333, 0.3406], ["H", 0.3333, 1.0, 0.3202], ["H", 0.1667, 0.1667, 0.3202], ["H", 0.3333, 0.5, 0.3202], ["H", 0.5, 0.8333, 0.3202], ["H", 0.6667, 0.6667, 0.3202], ["H", 0.6667, 0.1667, 0.3202], ["H", 0.8333, 0.5, 0.3202], ["H", 0.0, 0.8333, 0.3202], ["H", 1.0, 0.3333, 0.3202], ["Ga", 0.9897, 0.4891, 0.9971], ["Ga", 0.1736, 0.835, 0.9993], ["Ga", 0.9965, 0.9932, 0.9998], ["Ga", 0.1741, 0.3295, 0.9985], ["Ga", 0.3291, 0.6622, 0.9959], ["Ga", 0.3363, 0.1673, 0.0081], ["Ga", 0.5089, 0.499, 0.9975], ["Ga", 0.6637, 0.8367, 0.997], ["Ga", 0.5061, 0.0193, 0.001], ["Ga", 0.6519, 0.3104, 0.0009], ["Ga", 0.8364, 0.6633, 0.9967], ["Ga", 0.8388, 0.1635, 0.0089], ["N", 0.1607, 0.6592, 0.0108], ["N", 0.3347, 1.0, 0.015], ["N", 0.1653, 0.1613, 0.0137], ["N", 0.339, 0.5006, 0.0111], ["N", 0.4945, 0.8384, 0.0103], ["N", 0.5016, 0.3334, 0.0147], ["N", 0.6709, 0.6712, 0.0108], ["N", 0.8326, 0.994, 0.0139], ["N", 0.6759, 0.1649, 0.0168], ["N", 0.8221, 0.4876, 0.0113], ["N", 0.0032, 0.8296, 0.0123], ["N", 0.0072, 0.3323, 0.0124], ["Ga", 0.1663, 0.6654, 0.0504], ["Ga", 0.3327, 0.9977, 0.0534], ["Ga", 0.1645, 0.1661, 0.0526], ["Ga", 0.3353, 0.5013, 0.0504], ["Ga", 0.4988, 0.8332, 0.0502], ["Ga", 0.5021, 0.3363, 0.0532], ["Ga", 0.668, 0.6676, 0.0502], ["Ga", 0.8325, 0.9961, 0.0528], ["Ga", 0.6662, 0.1667, 0.0545], ["Ga", 0.8321, 0.4993, 0.0506], ["Ga", 0.0002, 0.8318, 0.051], ["Ga", 0.0037, 0.3367, 0.0522], ["N", 0.0, 0.5, 0.0647], ["N", 0.1667, 0.8333, 0.0647], ["N", 0.0, 0.0, 0.0647], ["N", 0.1667, 0.3333, 0.0647], ["N", 0.3333, 0.6667, 0.0647], ["N", 0.3333, 0.1667, 0.0647], ["N", 0.5, 0.5, 0.0647], ["N", 0.6667, 0.8333, 0.0647], ["N", 0.5, 0.0, 0.0647], ["N", 0.6667, 0.3333, 0.0647], ["N", 0.8333, 0.6667, 0.0647], ["N", 0.8333, 0.1667, 0.0647], ["Ga", 0.0, 0.5, 0.1039], ["Ga", 0.1667, 0.8333, 0.1039], ["Ga", 0.0, 0.0, 0.1039], ["Ga", 0.1667, 0.3333, 0.1039], ["Ga", 0.3333, 0.6667, 0.1039], ["Ga", 0.3333, 0.1667, 0.1039], ["Ga", 0.5, 0.5, 0.1039], ["Ga", 0.6667, 0.8333, 0.1039], ["Ga", 0.5, 0.0, 0.1039], ["Ga", 0.6667, 0.3333, 0.1039], ["Ga", 0.8333, 0.6667, 0.1039], ["Ga", 0.8333, 0.1667, 0.1039], ["N", 0.1667, 0.6667, 0.1167], ["N", 0.3333, 1.0, 0.1167], ["N", 0.1667, 0.1667, 0.1167], ["N", 0.3333, 0.5, 0.1167], ["N", 0.5, 0.8333, 0.1167], ["N", 0.5, 0.3333, 0.1167], ["N", 0.6667, 0.6667, 0.1167], ["N", 0.8333, 1.0, 0.1167], ["N", 0.6667, 0.1667, 0.1167], ["N", 0.8333, 0.5, 0.1167], ["N", 0.0, 0.8333, 0.1167], ["N", 1.0, 0.3333, 0.1167], ["Ga", 0.1667, 0.6667, 0.1558], ["Ga", 0.3333, 1.0, 0.1558], ["Ga", 0.1667, 0.1667, 0.1558], ["Ga", 0.3333, 0.5, 0.1558], ["Ga", 0.5, 0.8333, 0.1558], ["Ga", 0.5, 0.3333, 0.1558], ["Ga", 0.6667, 0.6667, 0.1558], ["Ga", 0.8333, 1.0, 0.1558], ["Ga", 0.6667, 0.1667, 0.1558], ["Ga", 0.8333, 0.5, 0.1558], ["Ga", 0.0, 0.8333, 0.1558], ["Ga", 1.0, 0.3333, 0.1558], ["N", 0.0, 0.5, 0.1686], ["N", 0.1667, 0.8333, 0.1686], ["N", 0.0, 0.0, 0.1686], ["N", 0.1667, 0.3333, 0.1686], ["N", 0.3333, 0.6667, 0.1686], ["N", 0.3333, 0.1667, 0.1686], ["N", 0.5, 0.5, 0.1686], ["N", 0.6667, 0.8333, 0.1686], ["N", 0.5, 0.0, 0.1686], ["N", 0.6667, 0.3333, 0.1686], ["N", 0.8333, 0.6667, 0.1686], ["N", 0.8333, 0.1667, 0.1686], ["Ga", 0.0, 0.5, 0.2078], ["Ga", 0.1667, 0.8333, 0.2078], ["Ga", 0.0, 0.0, 0.2078], ["Ga", 0.1667, 0.3333, 0.2078], ["Ga", 0.3333, 0.6667, 0.2078], ["Ga", 0.3333, 0.1667, 0.2078], ["Ga", 0.5, 0.5, 0.2078], ["Ga", 0.6667, 0.8333, 0.2078], ["Ga", 0.5, 0.0, 0.2078], ["Ga", 0.6667, 0.3333, 0.2078], ["Ga", 0.8333, 0.6667, 0.2078], ["Ga", 0.8333, 0.1667, 0.2078], ["N", 0.1667, 0.6667, 0.2206], ["N", 0.3333, 1.0, 0.2206], ["N", 0.1667, 0.1667, 0.2206], ["N", 0.3333, 0.5, 0.2206], ["N", 0.5, 0.8333, 0.2206], ["N", 0.5, 0.3333, 0.2206], ["N", 0.6667, 0.6667, 0.2206], ["N", 0.8333, 1.0, 0.2206], ["N", 0.6667, 0.1667, 0.2206], ["N", 0.8333, 0.5, 0.2206], ["N", 0.0, 0.8333, 0.2206], ["N", 1.0, 0.3333, 0.2206], ["H", 0.3333, 1.0, 0.241], ["H", 0.1667, 0.1667, 0.241], ["H", 0.3333, 0.5, 0.241], ["H", 0.5, 0.8333, 0.241], ["H", 0.6667, 0.6667, 0.241], ["H", 0.6667, 0.1667, 0.241], ["H", 0.8333, 0.5, 0.241], ["H", 0.0, 0.8333, 0.241], ["H", 1.0, 0.3333, 0.241], ["La", 0.2143, 0.5117, 0.745], ["Sr", 0.8217, 0.4733, 0.6925], ["O", 0.0398, 0.9268, 0.7153], ["O", 0.7063, 0.247, 0.7109], ["O", 0.3654, 0.6394, 0.832], ["La", 0.0221, 0.8579, 0.6265], ["O", 0.1436, 0.406, 0.905], ["O", 0.2332, 0.8776, 0.9642], ["O", 0.9473, 0.2425, 0.8569], ["La", 0.8128, 0.8018, 0.6888], ["O", 0.7089, 0.9161, 0.7127], ["O", 0.34, 0.7334, 0.7658], ["O", 0.9417, 0.3186, 0.6559], ["Sr", 0.4785, 0.8882, 0.9425], ["Sr", 0.7424, 0.2886, 0.7579], ["O", 0.6027, 0.3445, 0.6575], ["O", 0.3591, 0.6347, 0.5981], ["O", 0.4785, 0.8776, 0.8948], ["O", 0.7989, 0.2735, 0.9112], ["Sr", 0.3282, 0.9765, 0.8774], ["O", 0.9896, 0.0035, 0.964], ["O", 0.1188, 0.4481, 0.792], ["O", 0.8232, 0.6777, 0.6007], ["La", 0.3056, 0.4032, 0.8109], ["O", 0.3137, 0.3792, 0.7613], ["O", 0.9542, 0.448, 0.9617], ["O", 0.8631, 0.7583, 0.8327], ["O", 0.8654, 0.2312, 0.5986], ["Sr", 0.4961, 0.4686, 0.6836], ["La", 0.3513, 0.4636, 0.9352], ["Sr", 0.8025, 0.3937, 0.6266], ["La", 0.091, 0.9473, 0.8175], ["O", 0.5267, 0.4637, 0.9628], ["La", 0.9645, 0.4304, 0.8821], ["Sr", 0.0885, 0.1549, 0.7529], ["Sr", 0.7175, 0.0733, 0.8812], ["O", 0.2752, 0.3225, 0.6553], ["O", 0.119, 0.9863, 0.8622], ["La", 0.1943, 0.6743, 0.8108], ["O", 0.8587, 0.5704, 0.9041], ["La", 0.1043, 0.1817, 0.8797], ["O", 0.7097, 0.5952, 0.7132], ["La", 0.6607, 0.9359, 0.7575], ["O", 0.952, 0.013, 0.6584], ["O", 0.9281, 0.7022, 0.6629], ["La", 0.3497, 0.6466, 0.8786], ["O", 0.3623, 0.5586, 0.7074], ["La", 0.0742, 0.6785, 0.937], ["O", 0.7116, 0.7756, 0.7727], ["La", 0.199, 0.0658, 0.9437], ["Sr", 0.489, 0.3663, 0.8756], ["O", 0.0159, 0.0322, 0.5985], ["O", 0.6244, 0.3787, 0.596], ["O", 0.3051, 0.305, 0.5863], ["O", 0.4884, 0.572, 0.8978], ["La", 0.9769, 0.7466, 0.8736], ["La", 0.592, 0.6205, 0.6158], ["Sr", 0.7238, 0.4116, 0.9392], ["La", 0.3736, 0.8309, 0.6237], ["O", 0.5477, 0.1628, 0.9735], ["O", 0.8638, 0.145, 0.7606], ["La", 0.9187, 0.2166, 0.8107], ["Sr", 0.1504, 0.7848, 0.6883], ["O", 0.7526, 0.2916, 0.8078], ["O", 0.5609, 0.9712, 0.6542], ["Sr", 0.7643, 0.0302, 0.6295], ["O", 0.0785, 0.8792, 0.9175], ["O", 0.0992, 0.2611, 0.7089], ["O", 0.1572, 0.6872, 0.8921], ["Sr", 0.8532, 0.1604, 0.6983], ["O", 0.5334, 0.065, 0.771], ["O", 0.2663, 0.6942, 0.6602], ["O", 0.1063, 0.8188, 0.78], ["O", 0.2949, 0.9125, 0.828], ["O", 0.1785, 0.295, 0.9632], ["Sr", 0.6451, 0.755, 0.8207], ["O", 0.0982, 0.1468, 0.8018], ["Sr", 0.8219, 0.8311, 0.9335], ["O", 0.2449, 0.0039, 0.6536], ["Sr", 0.0936, 0.2555, 0.6206], ["O", 0.3116, 0.2306, 0.9112], ["La", 0.1548, 0.1173, 0.6826], ["O", 0.3244, 0.6529, 0.9592], ["O", 0.668, 0.8769, 0.9619], ["Sr", 0.5684, 0.5305, 0.7583], ["Sr", 0.9027, 0.7444, 0.7527], ["O", 0.4885, 0.0446, 0.5989], ["O", 0.7767, 0.5153, 0.7699], ["O", 0.6564, 0.8361, 0.5995], ["La", 0.7773, 0.5125, 0.8146], ["La", 0.5438, 0.084, 0.82], ["O", 0.292, 0.3306, 0.853], ["Sr", 0.4205, 0.2115, 0.6236], ["O", 0.8687, 0.664, 0.9613], ["La", 0.163, 0.4649, 0.6771], ["O", 0.0662, 0.5463, 0.7102], ["O", 0.8984, 0.046, 0.9063], ["O", 0.3695, 0.9216, 0.7112], ["O", 0.555, 0.4989, 0.8106], ["O", 0.1696, 0.8157, 0.599], ["O", 0.6972, 0.0009, 0.8214], ["La", 0.3176, 0.9194, 0.7545], ["O", 0.6083, 0.6838, 0.6574], ["Sr", 0.9516, 0.2292, 0.9399], ["Sr", 0.5148, 0.1173, 0.6822], ["Sr", 0.4807, 0.7941, 0.6899], ["O", 0.9933, 0.5829, 0.8413], ["O", 0.5386, 0.1755, 0.8613]]}, "definitions": "The barrier for holes is the channel's valence edge less the insulator's, and that for electrons is the insulator's conduction edge less the channel's. By our own rule, the glass's valence edge passes over one filled level for every 20 anions, which in oxides usually puts it 0.2 to 0.7 eV under the highest, and with nitrogen can put it further. Its conduction edge passes over up to as many empty levels that are spread over fewer than ten atoms.", "run_times": ["r²SCAN and HSE06 on the channel's crystal (4 atoms): 11 s on 16 vCPUs (Intel Xeon).", "melt, quench and vibrations of the glass with PET-MAD, 6 runs (99 atoms): 923 to 1,396 s each on 4 vCPUs (AMD EPYC, Intel Xeon).", "r²SCAN relaxation of the glass in the DFT code, 6 runs (99 atoms): 155 to 805 s each on 16 vCPUs (AMD EPYC, Intel Xeon).", "levels of the glass in the DFT code, once with HSE06 and twice with dielectric-dependent PBE0, 6 runs (99 atoms): 366 to 593 s each on 16 vCPUs (AMD EPYC).", "melt and quench of the insulator on the channel with PET-MAD, 10 runs (276 atoms): 1,069 to 6,337 s each on 16 vCPUs (AMD EPYC).", "r²SCAN relaxation of the stack in the DFT code, 10 runs (366 atoms): 748 to 1,651 s each on 16 vCPUs (Intel Xeon)."]}